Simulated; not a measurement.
{"formula": "InHfIrO6", "space_group": "P4_2nm", "property": "effective masses", "method": {"name": "r²SCAN without spin–orbit coupling or phonons, as the bare bands' conductivity masses, averaged over each edge's carriers at 300 K", "program": "The DFT code and BoltzTraP2 26.3.1"}, "notes": ["A carrier's mass is the harmonic mean over directions.", "The distance to the next band is the least at one k-point, among the states within 0.1 eV of the edge.", "Spin–orbit coupling on its heavy atoms can change the masses markedly.", "The moments are held in their order, which a real crystal may have lost at 300 K. Another order, even of nearly the same energy, can halve or double a heavy mass.", "Values are capped at 50 mₑ. A heavier mass is only rough, and the interpolation's noise can make it far too light.", "The remaining notes are on the crystal's structure and ground state.", "The magnetic orders were compared without spin–orbit coupling, which is strong on Ir, and can change which is lowest.", "r²SCAN can choose the wrong magnetic order, or give one to a crystal that really has none."], "caution": "Some of these results are doubtful; see the notes after them.", "structure": {"cell": {"a": 4.748, "c": 9.675}, "sites": [["In", "2a", 0, 0, 0], ["Hf", "2a", 0, 0, 0.334], ["Ir", "2a", 0, 0, 0.6665], ["O", "4c", 0.1851, 0.1851, 0.5052], ["O", "4c", 0.1928, 0.1928, 0.8207], ["O", "4c", 0.2137, 0.2137, 0.173]], "relaxed_in": "r²SCAN", "starting_structure": "a calculated one from the Alexandria database"}, "values": {"electron_mass_mₑ": 6.3, "electron_masses_by_direction_mₑ": {"in the ab plane": 4.2, "along c": "over 50"}, "electron_density_of_states_mass_mₑ": 12, "effective_density_of_conduction_states_at_300_K_per_cm3": 1.1e+21, "distance_to_the_next_conduction_band_of_its_spin_eV": 0.0, "hole_mass_mₑ": 3.9, "hole_masses_by_direction_mₑ": {"in the ab plane": 9.9, "along c": 1.8}, "hole_density_of_states_mass_mₑ": 9.2, "effective_density_of_valence_states_at_300_K_per_cm3": 7e+20, "distance_to_the_next_valence_band_of_its_spin_eV": 0.06}, "ground_state": {"method": "r²SCAN", "program": "dft", "energy_above_hull_meV_per_atom": 71, "magnetic_order": "antiferromagnetic"}, "notes_on_the_results": {"notes": ["Electrons: 4.21 mₑ in the ab plane and 390 along c, with a harmonic mean of 6.28. Their density-of-states mass, with all bands and valleys, is 12.3 mₑ. Two bands of one spin meet at the edge, to within 5 meV.", "The gap of these bands, 0.57 eV, is well under HSE06's, 1.80, but HSE06 can overstate the gaps of such compounds, so either may be the nearer.", "The real crystal may be a metal, without these band edges.", "The magnetic cell is twice as large as the crystal's primitive cell. That folds the bands, so the next band can be the same one, brought from another wavevector.", "The remaining notes are on the crystal's structure and ground state.", "Without a U, the gap in r²SCAN of a compound with moments on an open d shell can be several times too narrow.", "By the formula's charges, its Ir has four 5d electrons, and in an octahedron spin–orbit coupling usually leaves such an ion with no moment (J = 0). So the real crystal may well have no moments on Ir, and no order of them. In our tests K₂OsBr₆ and Ba₂YIrO₆ kept their moments even with the coupling, though both are really non-magnetic (Warzanowski et al., doi:10.1103/PhysRevB.108.125120, 2023; and Hammerath et al., arXiv:1707.06027, 2017)."], "on_the_method": {"known_error": "We have no test on magnets or on bands as narrow as its electrons' and holes', whose masses depend strongly on the functional, and whose real carriers often hop as small polarons."}}, "run_times": {"this_property": ["r²SCAN single point with band energies, 6 runs (36 atoms, 100 k-points, spin-polarised): from 35 s (bands at 2 k-points) to 6.6 min (bands at 320 k-points) on 16 vCPUs (AMD EPYC), summing to 20 min.", "BoltzTraP2, band interpolation and Boltzmann transport (36 atoms, 20 bands, 311 irreducible k-points): 10 s on 4 vCPUs (AMD EPYC).", "Together these used 5.4 vCPU-hours."]}}